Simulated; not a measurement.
{"material": "amorphous Ni₆₈Si₂₇Ta₅", "family": "amorphous metals", "design": {"base": "Ni", "second": "Ta", "second_percent": 5, "third": "Si", "third_percent": 27, "fourth": null, "fourth_percent": 0}, "nominal_atomic_percent": {"Ni": 68.0, "Si": 27.0, "Ta": 5.0}, "method": "One cell of this glass, which learned potentials quenched from the melt and DFT then relaxed. One cell's values scatter about the glass's. So fast a quench leaves more disorder than a real glass has, and the composition may really crystallise or unmix. VASP then calculated the cells in r²SCAN at one k-point, without spin. A cell counts as relaxed if no force is over 0.15 eV/Å. A learned potential proposes how the ions follow a strain, and directions in which it slides are pinned. That can leave one cell's modulus a fifth too high. The moduli are Voigt's averages, an upper bound. Neighbours are counted within the mean of their solid-angle shells, and their means are over the atoms. The mean bond length is over all those pairs. The check against measurements used each kind of bond's median instead, and not this mean. The formation energy is from the elements' crystals and molecules, whose runs had their own cutoff and k-meshes, with no correction.", "check_against_measurements": {"summary": "Against measurements on amorphous metals, this method's mean error, and its root-mean-square error in a change, were: density 3% high and 9% (31 cases); Young's modulus 9% low and 17% (58 cases, and 2 with no value). Over amorphous materials of all sorts, they were 1% high and 2% for 50 bond lengths, and 1% high and 13% for 53 coordination numbers. No formation energy or thermal conductivity was compared. Magnetisations were compared almost only for alloys rich in Fe, Co and Ni. The spins start parallel, so a dilute alloy can keep a moment here and really be no ferromagnet, as Co₄₅Y₅₅ did, with 0.12 T.", "properties": {"density": {"bar": "missed, with an error in a change of 9%, against a bar of 5.5% and 80% for predicting no change", "least_change_taken_as_resolved": "10%"}, "Young's modulus": {"bar": "missed, with an error in a change of 17% (20% among films), against a bar of 11% and 81% for predicting no change", "least_change_taken_as_resolved": "22%"}}}, "atoms_in_the_cell": {"Ni": 67, "Si": 27, "Ta": 4}, "density_g_per_cm3": 8.237, "youngs_modulus_gpa": null, "mean_coordination": 12.0, "mean_bond_length_angstrom": 2.525, "formation_energy_ev_per_atom": -0.379, "bulk_modulus_gpa": null, "shear_modulus_gpa": null, "failures": [], "structure_from_the_learned_potential": {"cubic_cell_side_angstrom": 10.306, "positions_angstrom": {"Ni": [[7.705, 7.31, 9.94], [4.665, 8.436, 7.688], [3.379, 5.616, 4.596], [0.994, 2.55, 10.073], [7.488, 2.468, 2.698], [0.299, 10.299, 7.826], [7.307, 5.625, 6.373], [1.908, 1.115, 6.518], [8.46, 6.384, 3.736], [9.757, 1.706, 3.539], [2.068, 3.415, 8.054], [0.164, 4.513, 0.844], [4.948, 4.644, 2.548], [7.752, 0.673, 4.669], [8.653, 3.769, 7.384], [0.985, 8.94, 5.655], [2.501, 3.568, 5.727], [4.129, 4.241, 9.18], [4.961, 1.979, 9.447], [6.985, 8.043, 7.81], [5.427, 10.151, 4.986], [0.871, 7.547, 7.7], [8.84, 9.21, 6.486], [0.247, 4.971, 8.351], [8.654, 3.363, 9.8], [1.128, 9.105, 9.839], [6.832, 9.112, 1.016], [5.076, 2.326, 1.754], [7.049, 8.02, 5.374], [0.409, 8.281, 2.101], [2.306, 5.25, 2.281], [2.068, 5.017, 10.052], [9.771, 5.095, 5.637], [5.997, 6.056, 4.214], [7.144, 1.382, 0.535], [9.124, 8.907, 3.888], [9.187, 9.252, 0.517], [0.974, 6.717, 4.429], [1.338, 2.824, 2.241], [3.809, 5.154, 7.032], [9.399, 4.087, 3.156], [9.186, 0.97, 9.519], [3.439, 3.174, 3.481], [6.315, 6.706, 1.766], [4.612, 7.992, 4.557], [8.329, 5.392, 1.081], [4.208, 0.469, 7.455], [6.102, 10.07, 9.054], [4.318, 5.969, 0.53], [2.907, 1.313, 0.732], [4.542, 8.657, 1.801], [2.52, 8.225, 3.458], [8.982, 6.777, 7.76], [2.372, 7.371, 0.912], [5.25, 3.96, 5.328], [3.599, 0.508, 3.078], [8.537, 1.354, 6.932], [0.422, 0.583, 1.302], [2.902, 7.46, 6.189], [3.552, 9.476, 9.741], [3.893, 1.651, 5.324], [1.101, 10.17, 3.558], [5.639, 6.139, 8.613], [6.162, 1.847, 6.411], [6.187, 3.859, 7.836], [6.187, 0.34, 2.718], [0.102, 2.751, 5.775]], "Si": [[3.132, 9.728, 5.163], [0.022, 2.367, 8.056], [2.32, 9.551, 1.564], [5.374, 7.943, 9.951], [7.157, 1.946, 8.647], [6.71, 10.004, 6.796], [5.601, 2.108, 4.003], [5.032, 0.335, 0.755], [9.388, 7.288, 5.596], [4.186, 2.822, 7.283], [1.596, 5.576, 6.531], [2.381, 9.261, 7.642], [7.138, 4.682, 2.868], [1.788, 1.856, 4.286], [9.454, 2.479, 1.351], [9.011, 8.923, 8.687], [4.062, 6.674, 2.738], [6.514, 8.499, 3.321], [8.467, 0.251, 2.281], [1.201, 4.39, 4.107], [5.271, 6.668, 6.303], [3.32, 3.577, 1.015], [7.854, 5.291, 8.901], [8.473, 7.627, 1.834], [2.405, 1.185, 8.843], [0.109, 6.076, 2.421], [10.052, 0.477, 5.423]], "Ta": [[6.172, 4.074, 0.305], [7.834, 3.33, 5.145], [3.028, 6.826, 8.79], [0.034, 6.821, 10.089]]}}, "structure_relaxed_by_dft": {"cubic_cell_side_angstrom": 10.296, "positions_angstrom": {"Ni": [[7.722, 7.215, 9.966], [4.691, 8.535, 7.62], [3.312, 5.593, 4.576], [0.986, 2.608, 10.104], [7.454, 2.464, 2.716], [0.293, 10.263, 7.811], [7.294, 5.648, 6.337], [1.852, 1.197, 6.58], [8.385, 6.4, 3.709], [9.745, 1.678, 3.541], [2.172, 3.303, 8.143], [0.24, 4.529, 0.968], [4.896, 4.66, 2.501], [7.738, 0.638, 4.658], [8.669, 3.77, 7.396], [0.998, 8.953, 5.652], [2.501, 3.547, 5.762], [4.159, 4.286, 9.18], [5.068, 2.084, 9.428], [7.022, 8.074, 7.868], [5.417, 10.079, 4.979], [0.87, 7.524, 7.676], [8.84, 9.194, 6.49], [0.347, 4.954, 8.245], [8.754, 3.489, 9.825], [1.097, 9.054, 9.828], [6.799, 9.098, 0.949], [5.088, 2.334, 1.75], [6.999, 8.031, 5.376], [0.392, 8.321, 2.027], [2.284, 5.212, 2.277], [2.066, 4.98, 9.99], [9.749, 5.106, 5.694], [5.928, 6.022, 4.251], [7.188, 1.404, 0.53], [9.19, 8.901, 3.887], [9.126, 9.279, 0.473], [0.895, 6.744, 4.454], [1.325, 2.776, 2.287], [3.836, 5.151, 6.999], [9.372, 4.071, 3.215], [9.253, 1.056, 9.511], [3.463, 3.143, 3.478], [6.343, 6.694, 1.825], [4.578, 7.968, 4.499], [8.377, 5.39, 1.229], [4.053, 0.561, 7.635], [6.107, 10.159, 8.999], [4.383, 6.055, 0.499], [2.914, 1.325, 0.747], [4.536, 8.62, 1.729], [2.462, 8.172, 3.434], [8.973, 6.719, 7.75], [2.354, 7.326, 0.904], [5.206, 3.89, 5.272], [3.642, 0.483, 3.062], [8.522, 1.369, 6.904], [0.428, 0.565, 1.281], [2.928, 7.474, 6.178], [3.532, 9.438, 9.743], [3.864, 1.562, 5.354], [1.127, 10.171, 3.533], [5.645, 6.144, 8.564], [6.112, 1.796, 6.454], [6.198, 3.873, 7.759], [6.199, 0.319, 2.665], [0.084, 2.773, 5.712]], "Si": [[3.107, 9.693, 5.112], [0.067, 2.392, 8.007], [2.338, 9.535, 1.544], [5.42, 7.988, 9.834], [7.252, 2.042, 8.659], [6.735, 9.975, 6.762], [5.583, 1.991, 4.031], [5.038, 0.366, 0.71], [9.261, 7.265, 5.585], [4.208, 2.841, 7.251], [1.632, 5.603, 6.452], [2.376, 9.241, 7.618], [7.072, 4.66, 2.92], [1.807, 1.842, 4.319], [9.431, 2.483, 1.373], [9.107, 8.82, 8.669], [4.028, 6.67, 2.707], [6.491, 8.496, 3.305], [8.46, 0.232, 2.293], [1.195, 4.377, 4.132], [5.252, 6.73, 6.317], [3.321, 3.58, 0.996], [7.802, 5.269, 8.833], [8.467, 7.665, 1.822], [2.129, 1.006, 8.96], [0.112, 6.129, 2.463], [10.041, 0.476, 5.43]], "Ta": [[6.234, 4.097, 0.33], [7.78, 3.303, 5.181], [3.04, 6.834, 8.763], [0.024, 6.741, 10.085]]}}, "notes_on_the_results": {"why_null": "Values of youngs_modulus_gpa, bulk_modulus_gpa and shear_modulus_gpa that aren't known to be sound are left out."}, "run_times": ["melt and quench on the learned potential PET-MAD-S 1.6, 6 runs (98 to 102 atoms): 5,071 to 9,513 s each on 4 vCPUs (AMD EPYC, Intel Xeon).", "r²SCAN relaxation in VASP, 6 runs (98 to 102 atoms): 803 to 2,972 s each on 16 vCPUs (AMD EPYC, Intel Xeon).", "r²SCAN elastic constants in VASP, 6 runs (98 to 102 atoms): 827 to 2,228 s each on 16 vCPUs (AMD EPYC, Intel Xeon)."]}